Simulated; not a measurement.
{"formula": "SrSnTeO6", "space_group": "P312", "property": "point defect", "of": {"defect": "Te on Sn's site"}, "method": {"name": "HSE06 supercell at one k-point, with the atoms held where r²SCAN left them after a search in PBEsol, and corrected for its size", "program": "VASP 6.6.1, with our DFT code for the band gap and the permittivities, and pydefect 0.10.1 for the correction", "known_error": "This sort of defect wasn't checked systematically, but donors' levels deeper than 0.1 eV were 0.3 eV from measured ones on average, and anion vacancies' 0.5 eV."}, "notes": ["Charges from +2 to 0 were calculated, in a supercell of 72 atoms whose images lie 10.6 Å apart. There, at one mean-value k-point, away from Γ, VASP relaxed eleven defect structures with PBEsol, and then, with r²SCAN, the best at each charge that the defect held. A relaxation stops, often at its first step in the second functional, once it is predicted to gain under 4 meV more in the first or 8 meV in the second, and that gain is counted. One that runs out of steps may have up to 50 meV left. The size correction (after Kumagai and Oba) uses a static permittivity of 7.1 to 9.5 by axis.", "VASP then ran HSE06 on three of the defect's structures and on the perfect cell, with the atoms held. Those are the states that were stable in r²SCAN or might become so, and the hybrid hasn't tested any other charge. The valence-band top is the perfect cell's highest level, moved by r²SCAN's step from its k-point to the true top, and the gap of 4.6 eV is HSE06's by our DFT code. These values leave out spin–orbit coupling, which hardly changes the ground state's gap.", "Only the nearest neighbours are listed, so longer bonds may be left out.", "The remaining notes are on the crystal's structure and ground state.", "The gap in r²SCAN is typically 20 to 30% too narrow, by our tests."], "caution": "Some of these results are doubtful; see the notes after them.", "values": {"host_band_gap_eV": 4.59, "stable_charges": [2, 0], "further_charges_may_be_stable": true, "transition_levels": [{"charges": "+2/0", "above_valence_band_eV": 2.65, "below_conduction_band_eV": 1.94}]}, "structure": {"cell": {"a": 5.319, "c": 5.368}, "sites": [["Sr", "1a", 0, 0, 0], ["Sn", "1d", "1/3", "2/3", 0.5], ["Te", "1f", "2/3", "1/3", 0.5], ["O", "6l", 0.3847, 0.0186, 0.705]], "relaxed_in": "r²SCAN", "starting_structure": "a calculated one, made by putting other elements into a structure from the Materials Project or the Crystallography Open Database and relaxing it with the learned potential PET-OMat"}, "ground_state": {"method": "r²SCAN", "program": "our DFT code", "energy_above_hull_meV_per_atom": 0, "magnetic_order": "none"}, "notes_on_the_results": {"notes": ["As the Fermi level rises through the gap, the defect's charge goes from +2 to 0. (+2/0) lies 2.65 eV above the valence-band top and 1.94 eV below the conduction-band bottom. It takes more than one electron at once, but there the charge +1 lies 0.03 eV higher, so near that a negative U isn't shown. No negative state was found to be stable in the gap.", "Counting from the valence-band top, the study from r²SCAN's energies, in the same gap, has (+2/0) at 2.73 eV.", "At a charge of +2, it has 6 O at 1.94 Å, where Sn had 6 O at 2.07 Å. At a charge of 0, it has 6 O at 2.06 to 2.26 Å, where Sn had 6 O at 2.07 Å.", "No run was made at a negative charge, since the search stops where PBEsol shows no level of the defect's own for more electrons, so such a state isn't ruled out.", "HSE06 often makes so wide a gap too narrow, by a few tenths of an eV or, in the widest, by over 2 eV, so levels may lie further from one edge or both than is given, and one just inside the true gap may be missed."]}, "run_times": {"this_property": ["Our DFT code, r²SCAN single point (9 atoms, 81 k-points): 8 s on 4 vCPUs (AMD EPYC).", "Our DFT code, HSE06 single point with band energies (9 atoms, 4×4×4 k-mesh, bands at 1 k-point): 14 s on 16 vCPUs (Intel Xeon).", "Our DFT code, r²SCAN single point with band energies (9 atoms, 6×6×6 k-mesh, bands at 4 k-points): 16 s on 4 vCPUs (Intel Xeon Platinum 8259CL).", "Our DFT code, r²SCAN DFPT Γ-point phonons, permittivity and Born charges with their ground state (9 atoms, 81 k-points, further k-points of its own for the field's response): 53 s on 4 vCPUs (Intel Xeon 6975P-C).", "pydefect, finite-size charge corrections, 10 runs: 2 to 3 s each on 4 vCPUs, summing to 25 s.", "Its runs, timed or not, include those on the perfect crystal, and the semilocal search for the defect's structures."]}}